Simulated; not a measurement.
{"material": "amorphous SiO₂/largely crystalline HfO₂ with an oxide layer of 75% Ba and 25% Dy", "family": "dipole layers between amorphous silica and largely crystalline hafnia", "design": {"dopant": "Ba", "codopant": "Dy", "share": 25}, "added_cations_1e14_per_cm2": {"Ba": 5.44, "Dy": 1.81}, "method": "Learned potentials made this structure. NEP89 quenched the two films, and PET-MAD relaxed them, and then, with every mass set to 25 u, melted the middle of the stack at 5000 K, held it at 3200 K for 4.5 ps, cooled it to 1400 K in 9 ps and then to 100 K, and relaxed it. r²SCAN in our DFT code at 500 eV (PAW, Γ point, dipole correction) then relaxed it for up to 12 steps, towards 0.12 eV/Å. Atoms tagged 0 stayed where the potentials put them, and those tagged 2 moved as one body. The undoped stacks' and crystalline oxides' values were calculated beforehand in our DFT code, with the same PAW files. A threshold shift is the vacuum step of a blank, which is the same stack with a layer of HfO₂, less this stack's. The learned potential is poor for open 4f shells, so it melted Y in place of Dy, and only the DFT relaxation tells the two apart. There Dy is trivalent, with its 4f electrons held in the core, so their levels are left out of the gap.", "check_against_measurements": "This method missed its check: for six elements, differences between mean shifts were 0.32 V off, where 0.25 was allowed and predicting no change gives 0.44. That supports a large change's direction, and not its size. The other quantities are unchecked. No measured shift was compared for Ba. Measured with Dy alone, in other stacks: about −0.25 V from a 1 nm cap, of which an unknown share reached the interface (Van Elshocht et al., Journal of Vacuum Science and Technology B 27, 209, 2009).", "limits": "There is no silicon channel, gate metal or fixed charge, and the layer was put at the interface by hand. The potentials have no explicit long-range electrostatics. PET-MAD's energies favour large dipoles more than r²SCAN's do, so it probably exaggerates differences between layers. The slab's free faces can set its gap. The melt's height is fixed by an assumed volume for each oxide, which the added thickness mostly repeats.", "note": "This is one small glass. Its step scatters from glass to glass by 0.6 to 1.2 V, depending on the layer, so only the mean of many is a prediction. A state's shares are as our DFT code divides it among the atoms, and another division would give other shares.", "caution": "Some of these results are doubtful; see the notes after them.", "zero_of_the_shifts": "The blank only adds HfO₂ to HfO₂, which should shift nothing, yet its vacuum step lies 0.26 ± 0.05 V from that of the stack with no layer, for an unknown cause. So the zero of these shifts is unsure by about that much, and those from the blank were mostly more negative than the measured ones.", "threshold_shift_of_all_cells_V": {"mean": -1.202, "standard_error": 0.08, "cells": 128, "mean_from_the_stack_with_no_layer": -0.937}, "r2SCAN": {"vacuum_step_hafnia_less_silica_eV": -0.687, "slab_gap_eV": 3.902, "highest_filled_state_shares": {"O": 0.94, "Si": 0.01, "Hf": 0.04, "Ba": 0.01, "Dy": 0.0}, "lowest_empty_state_shares": {"O": 0.4, "Si": 0.0, "Hf": 0.6, "Ba": 0.0, "Dy": 0.0}, "threshold_shift_V": -0.229, "largest_force_left_eV_per_angstrom": 0.069, "dopants": {"Ba": {"effective_coordination_number": 5.13, "oxygen_bond_angstrom": 2.669, "share_of_its_oxygens_on_Si": 0.54, "share_of_its_oxygens_on_Hf": 0.5}, "Dy": {"effective_coordination_number": 5.91, "oxygen_bond_angstrom": 2.345, "share_of_its_oxygens_on_Si": 0.29, "share_of_its_oxygens_on_Hf": 0.71}}, "Si_O_Si_bridges": 42, "oxygens_on_one_Si": 11, "O_O_bonds": 0}, "structure_from_the_learned_potentials": {"cell_angstrom": [10.5, 10.5, 30.0], "elements": "O O O O O O O O O O Si O O Si O Si O Si Si Si O O Si O Si Si O O O O O O O O O Si Si Si Si O O O O Si Si Si Si O O O O O O Si O Si Si Si O Si Si O O O Si O O O O O O O O O Hf O O Hf O O O O Hf Hf O Hf Hf O O O O O O O Hf Hf Hf O O O Hf O O O O Hf O O O O O Hf Hf O O O O Hf O O O Hf Hf O O Hf Hf O O O Hf O Hf O O Hf Hf O Hf O Hf O O O O O O Ba O O Dy O Ba O O Ba Ba O Dy Ba Ba", "tags": "11111101011001100110110011000111111010000000110010101101010001010100000021221212222211112112111112211221111222121222221121212211222221111121221111111111111111111", "positions_angstrom": [[3.43, 4.489, 15.63], [0.49, 5.638, 13.397], [8.149, 9.337, 9.69], [9.88, 10.35, 11.173], [9.882, 5.146, 11.166], [0.99, 3.279, 15.384], [4.453, 9.65, 6.901], [7.585, 0.864, 12.51], [8.537, 1.467, 6.453], [8.161, 6.946, 10.565], [3.411, 5.64, 11.897], [7.376, 3.233, 5.14], [0.946, 4.693, 7.142], [3.876, 2.831, 12.64], [5.748, 0.182, 10.744], [6.876, 3.673, 9.063], [5.668, 2.308, 6.665], [5.926, 0.651, 12.321], [1.604, 3.161, 10.725], [7.638, 4.477, 6.181], [7.57, 4.554, 10.179], [6.987, 2.106, 9.502], [7.037, 1.801, 5.925], [3.736, 7.984, 8.96], [9.396, 10.303, 15.454], [9.618, 10.012, 9.574], [4.227, 7.091, 6.554], [0.634, 2.072, 6.733], [2.06, 8.692, 7.035], [0.812, 7.467, 11.369], [4.103, 4.431, 12.695], [4.29, 5.961, 10.576], [7.888, 8.866, 12.244], [9.622, 10.255, 13.789], [1.951, 4.95, 11.214], [10.15, 5.696, 7.165], [0.608, 5.985, 11.866], [1.544, 3.213, 7.471], [5.978, 0.838, 9.312], [6.539, 0.26, 5.548], [0.088, 8.867, 8.867], [5.784, 6.479, 8.53], [7.687, 3.846, 7.679], [4.573, 2.698, 7.791], [7.462, 8.339, 10.757], [4.921, 7.124, 9.707], [0.469, 8.68, 7.285], [9.09, 5.178, 6.04], [5.862, 8.089, 10.607], [5.279, 3.87, 8.705], [5.13, 10.068, 13.15], [10.352, 9.984, 6.509], [3.036, 2.519, 11.256], [8.781, 10.252, 12.421], [9.738, 0.863, 8.64], [2.577, 3.12, 15.387], [5.798, 6.813, 6.923], [8.811, 5.594, 10.086], [4.536, 1.378, 8.747], [9.944, 0.983, 7.039], [3.575, 8.362, 7.371], [3.181, 6.932, 12.774], [6.461, 5.6, 6.094], [5.333, 2.156, 12.493], [6.073, 9.755, 6.764], [3.11, 2.353, 13.989], [9.519, 5.755, 8.659], [6.605, 8.215, 6.612], [3.15, 3.108, 7.13], [6.627, 10.364, 8.18], [1.504, 2.949, 9.059], [10.481, 7.232, 6.768], [4.678, 1.29, 23.043], [2.616, 7.961, 20.376], [1.175, 8.011, 24.432], [1.173, 9.264, 22.849], [7.983, 8.772, 19.96], [6.424, 5.426, 23.332], [1.01, 7.24, 17.736], [1.178, 6.539, 23.045], [6.424, 4.051, 24.802], [8.171, 9.266, 22.85], [9.925, 5.428, 23.332], [4.677, 2.759, 24.434], [5.986, 0.017, 21.041], [1.536, 3.488, 20.844], [1.121, 9.444, 20.655], [10.218, 2.616, 20.696], [8.174, 6.542, 23.042], [9.682, 5.366, 21.192], [5.989, 5.951, 17.24], [1.178, 4.013, 22.852], [3.577, 5.906, 18.718], [5.228, 3.901, 19.604], [4.419, 9.067, 20.624], [1.532, 6.451, 19.421], [5.099, 1.979, 20.327], [2.927, 1.611, 24.86], [2.924, 4.052, 24.811], [5.276, 1.539, 18.481], [8.548, 3.648, 20.669], [9.92, 1.613, 24.86], [2.927, 6.863, 24.86], [6.568, 3.247, 16.742], [5.355, 7.315, 20.124], [7.788, 4.947, 17.299], [0.826, 10.112, 18.869], [6.424, 9.303, 24.808], [8.175, 1.294, 23.034], [4.675, 6.541, 23.041], [2.935, 10.384, 21.198], [9.922, 0.177, 23.333], [4.735, 5.494, 20.585], [6.424, 6.86, 24.859], [9.925, 6.862, 24.858], [4.681, 9.266, 22.847], [4.672, 4.014, 22.851], [2.924, 0.177, 23.332], [4.524, 9.248, 18.683], [1.218, 4.473, 19.179], [1.174, 1.289, 23.049], [4.738, 7.334, 17.921], [4.676, 8.01, 24.432], [9.892, 10.477, 21.248], [2.925, 9.304, 24.801], [8.175, 2.761, 24.428], [8.045, 0.18, 20.428], [7.145, 2.196, 20.734], [8.175, 4.019, 22.846], [6.43, 1.61, 24.857], [8.174, 8.011, 24.433], [9.923, 4.054, 24.804], [6.427, 0.174, 23.332], [2.801, 5.263, 21.233], [3.123, 2.432, 20.541], [6.918, 1.263, 17.086], [8.429, 6.914, 20.452], [6.794, 5.462, 21.171], [1.175, 2.762, 24.437], [3.97, 7.864, 16.242], [2.926, 5.424, 23.337], [9.92, 9.304, 24.805], [10.467, 7.71, 20.207], [5.83, 0.037, 16.157], [8.866, 5.047, 15.794], [8.567, 9.015, 16.009], [0.309, 10.194, 16.229], [1.782, 6.386, 15.365], [3.023, 2.294, 16.733], [8.634, 1.218, 15.808], [9.853, 8.7, 17.906], [0.416, 2.671, 11.587], [0.102, 2.185, 17.691], [8.256, 0.57, 18.526], [8.57, 3.733, 18.708], [2.44, 9.21, 11.861], [6.202, 8.473, 14.791], [8.48, 6.508, 18.576], [4.573, 3.813, 17.429], [3.136, 10.294, 16.816], [9.526, 3.49, 13.746]]}, "structure_after_r2SCAN": {"cell_angstrom": [10.5, 10.5, 30.0], "elements": "O O O O O O O O O O Si O O Si O Si O Si Si Si O O Si O Si Si O O O O O O O O O Si Si Si Si O O O O Si Si Si Si O O O O O O Si O Si Si Si O Si Si O O O Si O O O O O O O O O Hf O O Hf O O O O Hf Hf O Hf Hf O O O O O O O Hf Hf Hf O O O Hf O O O O Hf O O O O O Hf Hf O O O O Hf O O O Hf Hf O O Hf Hf O O O Hf O Hf O O Hf Hf O Hf O Hf O O O O O O Ba O O Dy O Ba O O Ba Ba O Dy Ba Ba", "tags": "11111101011001100110110011000111111010000000110010101101010001010100000021221212222211112112111112211221111222121222221121212211222221111121221111111111111111111", "positions_angstrom": [[3.741, 4.302, 15.557], [0.526, 5.545, 13.355], [8.156, 9.281, 9.658], [9.892, 10.31, 11.142], [9.942, 5.011, 11.109], [1.247, 3.245, 15.373], [4.453, 9.65, 6.901], [7.653, 0.769, 12.548], [8.537, 1.467, 6.453], [8.246, 6.903, 10.628], [3.455, 5.531, 11.88], [7.376, 3.233, 5.14], [0.946, 4.693, 7.142], [3.974, 2.724, 12.562], [5.818, 0.122, 10.722], [6.876, 3.673, 9.063], [5.668, 2.308, 6.665], [5.999, 0.531, 12.318], [1.669, 3.079, 10.721], [7.638, 4.477, 6.181], [7.564, 4.562, 10.173], [6.983, 2.106, 9.497], [7.037, 1.801, 5.925], [3.736, 7.984, 8.96], [9.666, 10.091, 15.396], [9.611, 9.999, 9.558], [4.227, 7.091, 6.554], [0.634, 2.072, 6.733], [2.06, 8.692, 7.035], [0.896, 7.313, 11.268], [4.228, 4.323, 12.597], [4.257, 5.95, 10.542], [7.924, 8.806, 12.226], [9.765, 10.056, 13.72], [2.007, 4.819, 11.218], [10.15, 5.696, 7.165], [0.656, 5.859, 11.823], [1.544, 3.213, 7.471], [5.978, 0.838, 9.312], [6.539, 0.26, 5.548], [0.088, 8.867, 8.867], [5.784, 6.479, 8.53], [7.687, 3.846, 7.679], [4.573, 2.698, 7.791], [7.5, 8.281, 10.741], [4.917, 7.113, 9.704], [0.469, 8.68, 7.285], [9.09, 5.178, 6.04], [5.9, 8.02, 10.612], [5.279, 3.87, 8.705], [5.214, 9.92, 13.117], [10.352, 9.984, 6.509], [3.117, 2.432, 11.19], [8.846, 10.164, 12.414], [9.738, 0.863, 8.64], [2.818, 2.979, 15.34], [5.798, 6.813, 6.923], [8.849, 5.547, 10.096], [4.536, 1.378, 8.747], [9.944, 0.983, 7.039], [3.575, 8.362, 7.371], [3.207, 6.776, 12.813], [6.461, 5.6, 6.094], [5.424, 2.041, 12.453], [6.073, 9.755, 6.764], [3.222, 2.225, 13.903], [9.519, 5.755, 8.659], [6.605, 8.215, 6.612], [3.15, 3.108, 7.13], [6.627, 10.364, 8.18], [1.504, 2.949, 9.059], [10.481, 7.232, 6.768], [5.073, 0.902, 22.908], [3.026, 7.659, 20.166], [1.571, 7.624, 24.298], [1.568, 8.877, 22.714], [8.485, 8.52, 19.758], [6.819, 5.039, 23.197], [1.289, 6.962, 17.665], [1.573, 6.152, 22.91], [6.819, 3.664, 24.667], [8.567, 8.879, 22.715], [10.32, 5.041, 23.197], [5.072, 2.372, 24.299], [6.41, -0.322, 20.914], [1.883, 3.178, 20.69], [1.522, 9.13, 20.523], [10.548, 2.315, 20.526], [8.57, 6.155, 22.907], [10.074, 5.05, 21.059], [6.331, 5.777, 17.132], [1.573, 3.626, 22.718], [3.941, 5.564, 18.604], [5.603, 3.6, 19.509], [4.838, 8.766, 20.496], [1.87, 6.151, 19.307], [5.465, 1.684, 20.215], [3.322, 1.224, 24.725], [3.32, 3.665, 24.676], [5.6, 1.283, 18.361], [8.885, 3.377, 20.503], [10.316, 1.226, 24.725], [3.322, 6.476, 24.725], [6.86, 3.047, 16.638], [5.743, 7.01, 20.015], [8.093, 4.727, 17.224], [1.192, 9.803, 18.745], [6.82, 8.916, 24.673], [8.571, 0.907, 22.899], [5.07, 6.154, 22.906], [3.341, 10.055, 21.073], [10.318, -0.21, 23.198], [5.101, 5.195, 20.47], [6.819, 6.473, 24.724], [10.32, 6.475, 24.723], [5.076, 8.878, 22.712], [5.067, 3.627, 22.716], [3.32, -0.21, 23.197], [4.964, 8.992, 18.566], [1.566, 4.178, 19.038], [1.569, 0.902, 22.914], [5.027, 7.073, 17.822], [5.072, 7.623, 24.297], [10.298, 10.15, 21.123], [3.321, 8.916, 24.666], [8.57, 2.374, 24.294], [8.456, -0.075, 20.302], [7.505, 1.903, 20.621], [8.57, 3.631, 22.712], [6.825, 1.222, 24.722], [8.569, 7.624, 24.298], [10.319, 3.667, 24.669], [6.823, -0.213, 23.197], [3.17, 4.925, 21.105], [3.458, 2.114, 20.36], [7.251, 1.075, 16.987], [8.829, 6.66, 20.408], [7.184, 5.127, 21.044], [1.57, 2.375, 24.302], [4.238, 7.644, 16.172], [3.321, 5.037, 23.202], [10.315, 8.917, 24.67], [10.861, 7.404, 20.163], [6.16, -0.094, 16.001], [9.147, 4.893, 15.721], [8.813, 8.839, 15.988], [0.615, 9.938, 16.081], [1.97, 6.14, 15.3], [3.266, 2.104, 16.649], [8.978, 1.047, 15.739], [10.128, 8.456, 17.853], [0.503, 2.542, 11.585], [0.433, 1.93, 17.6], [8.618, 0.338, 18.412], [8.878, 3.412, 18.546], [2.503, 9.05, 11.888], [6.441, 8.282, 14.72], [8.842, 6.186, 18.562], [4.86, 3.572, 17.347], [3.489, 10.099, 16.795], [9.709, 3.307, 13.776]]}, "notes_on_the_results": {"known_limit": "Where our DFT code holds a lanthanide's 4f shell in the core, it uses pslibrary's PAW files with an added f projector. That projector was set by agreement with VASP, so a repeat in VASP isn't wholly independent. "}, "run_times": ["melt and quench of 2 cells with the learned potential PET-MAD, 64 runs (161 atoms): 2,192 to 5,043 s each on 4 vCPUs (AMD EPYC, Intel Xeon).", "r²SCAN relaxation in our DFT code, 128 runs (161 atoms): 113 to 1,314 s each on 16 vCPUs (AMD EPYC, Intel Xeon).", "HSE06 single point in our DFT code, 4 runs (161 atoms): 537 to 1,134 s each on 16 vCPUs (AMD EPYC, Intel Xeon)."]}